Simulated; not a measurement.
{"formula": "Mn2O(PO4)2", "space_group": "Pnma", "property": "band gap", "method": {"name": "HSE06, without phonons or spin–orbit coupling", "program": "dft", "known_error": "In our tests on 44 magnetic insulators of 3d metals, HSE06 missed the measured gap, mostly an edge of absorption, by 0.7 eV on average, and was usually too wide."}, "notes": ["Whether the gap is direct is judged in the zone of the magnetic cell, which is twice as large as the crystal's primitive cell and folds its bands.", "The remaining notes are on the crystal's structure and ground state.", "r²SCAN+U can choose the wrong magnetic order, or give one to a crystal that really has none."], "values": {"band_gap_eV": 2.03, "gap_type": "indirect", "least_direct_gap_eV": 2.06, "sizes_of_the_largest_moments_within_atomic_spheres_μB": {"Mn": 2.65}}, "structure": {"cell": {"a": 13.591, "b": 6.089, "c": 7.53}, "sites": [["Mn", "4a", 0, 0, 0], ["Mn", "4c", 0.1241, 0.25, 0.3496], ["P", "4c", 0.3059, 0.25, 0.4145], ["P", "4c", 0.438, 0.25, 0.8529], ["O", "4c", 0.0109, 0.25, 0.4987], ["O", "4c", 0.0362, 0.25, 0.1446], ["O", "4c", 0.2154, 0.25, 0.5404], ["O", "4c", 0.2486, 0.25, 0.2358], ["O", "4c", 0.4956, 0.25, 0.666], ["O", "8d", 0.1312, 0.543, 0.9376], ["O", "8d", 0.1289, 0.5525, 0.3456]], "relaxed_in": "r²SCAN+U (U = 1.7 eV on Mn)", "starting_structure": "a calculated one from the Materials Project"}, "ground_state": {"method": "r²SCAN+U", "program": "dft", "energy_above_hull_meV_per_atom": 69, "band_gap_eV": 0.86, "magnetic_order": "antiferromagnetic"}, "run_times": {"this_property": ["HSE06 single point with band energies (104 atoms, 9 k-points, bands at 3 k-points, spin-polarised): 2.7 min on 32 vCPUs (AMD EPYC)."]}}